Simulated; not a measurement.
{"formula": "RhSbTe", "space_group": "P2_1/c", "property": "plasma frequency and Fermi velocity", "method": {"name": "r²SCAN", "program": "The DFT code and BoltzTraP2 26.3.1", "known_error": "In our tests on 28 metals, its plasma frequencies missed the measured ones by 13% in the median and were mostly too high, most of all in the magnets Fe and FeSn, at 1.7 and 2.6 times the measured."}, "notes": ["BoltzTraP2 interpolated the bands from 216 irreducible k-points. The sums over the Fermi surface are at 300 K, without spin–orbit coupling. The plasma frequency is Drude's, unscreened. All electrons are taken to have one mean free path λ, which isn't calculated. Correlations that make electrons heavier are left out."], "caution": "Some of these results are doubtful; see the notes after them.", "structure": {"cell": {"a": 6.696, "b": 6.451, "c": 6.672, "beta": 105.35}, "sites": [["Rh", "4e", 0.2468, 0.0043, 0.2507], ["Sb", "4e", 0.1358, 0.1333, 0.8625], ["Te", "4e", 0.3538, 0.6316, 0.1462]], "relaxed_in": "r²SCAN", "starting_structure": "a calculated one from the Alexandria database"}, "values": {"plasma_frequency_eV": 1.31, "rms_fermi_velocity_1e5_m_per_s": 3.79, "resistivity_times_mean_free_path_1e-16_ohm_m2": 113, "lowest_plasma_frequency_eV": 1.24, "highest_plasma_frequency_eV": 1.42, "resistivity_times_mean_free_path_along_best_axis_1e-16_ohm_m2": 100, "resistivity_times_mean_free_path_along_worst_axis_1e-16_ohm_m2": 121}, "ground_state": {"method": "r²SCAN", "program": "dft", "energy_above_hull_meV_per_atom": 0, "magnetic_order": "none"}, "notes_on_the_results": {"notes": ["The plasma frequency is 1.42 eV at 16° from [101], 1.26 at 16° from [10−1] and 1.24 along b, with a root mean square of 1.31. On their own k-mesh, these sums have 0.11 states per eV and atom at the Fermi level.", "The resistivity times λ is 100 × 10⁻¹⁶ Ω m² at 12° from [101], 120 along b and 121 at 12° from [10−1], with a harmonic mean of 113.", "In this method it has few carriers, whose number rests on a slight overlap of the bands, so these figures are only rough."]}, "run_times": {"this_property": ["r²SCAN single point with band energies, 3 runs (12 atoms, 150 k-points): from 16 s (bands at 75 k-points) to 38 s (bands at 216 k-points) on 16 vCPUs (Intel Xeon), summing to 86 s.", "BoltzTraP2, band interpolation and Boltzmann transport, 2 runs (12 atoms, 4 bands): 4 s (75 irreducible k-points) and 4 s (216 irreducible k-points) on 4 vCPUs (AMD EPYC).", "Together these used 23 vCPU-minutes."]}}